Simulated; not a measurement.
{"formula": "Pr6N3S4Cl", "space_group": "Pnma", "property": "electric field gradients and quadrupole couplings", "method": {"name": "r²SCAN", "program": "our DFT code", "known_error": "In our tests on 74 crystals, 83 quadrupole couplings of various elements lay typically 10% from the measured ones, and within 25% four times in five, though small ones can be far off."}, "notes": ["The gradients are for atoms at rest. Vzz is the tensor's principal value of largest size. A coupling is the size of eQVzz/h, for the isotope's tabulated quadrupole moment Q (Stone, IAEA, INDC(NDS)-0833, 2021). A site's number counts its element's sites in the structure's order.", "Any hyperfine field from the 4f moments of Pr is left out.", "The remaining notes are on the crystal's structure and ground state.", "Pr is calculated as trivalent, with its 4f electrons held in the core, so their moment and levels are left out. Its PAW file is pslibrary's, regenerated with an added f projector that was set by agreement with VASP.", "The gap in r²SCAN is typically 20 to 30% too narrow, by our tests."], "caution": "Some of these results are doubtful; see the notes after them.", "values": {"sites": {"Pr1": {"Vzz_1e21_V_per_m2": null}, "Pr2": {"Vzz_1e21_V_per_m2": null}, "Pr3": {"Vzz_1e21_V_per_m2": null}, "Pr4": {"Vzz_1e21_V_per_m2": null}, "Pr5": {"Vzz_1e21_V_per_m2": null}, "Pr6": {"Vzz_1e21_V_per_m2": null}, "N1": {"Vzz_1e21_V_per_m2": -1.51, "asymmetry": 0.9, "isotope": "14N", "quadrupole_coupling_size_MHz": 0.748, "highest_NQR_line_MHz": 0.729}, "N2": {"Vzz_1e21_V_per_m2": -1.72, "asymmetry": 0.35, "isotope": "14N", "quadrupole_coupling_size_MHz": 0.849, "highest_NQR_line_MHz": 0.711}, "N3": {"Vzz_1e21_V_per_m2": -1.62, "asymmetry": 0.34, "isotope": "14N", "quadrupole_coupling_size_MHz": 0.801, "highest_NQR_line_MHz": 0.67}, "S1": {"Vzz_1e21_V_per_m2": 2.9, "asymmetry": 0.4, "isotope": "33S", "quadrupole_coupling_size_MHz": 4.86, "highest_NQR_line_MHz": 2.5}, "S2": {"Vzz_1e21_V_per_m2": 2.36, "asymmetry": 0.64, "isotope": "33S", "quadrupole_coupling_size_MHz": 3.96, "highest_NQR_line_MHz": 2.11}, "S3": {"Vzz_1e21_V_per_m2": -1.64, "asymmetry": 0.74, "isotope": "33S", "quadrupole_coupling_size_MHz": 2.75, "highest_NQR_line_MHz": 1.49}, "S4": {"Vzz_1e21_V_per_m2": 1.86, "asymmetry": 0.26, "isotope": "33S", "quadrupole_coupling_size_MHz": 3.11, "highest_NQR_line_MHz": 1.57}, "Cl": {"Vzz_1e21_V_per_m2": 3.45, "asymmetry": 0.82, "Vzz_axis": "at 56° to its shortest bond (to Pr)", "isotope": "35Cl", "quadrupole_coupling_size_MHz": 6.83, "highest_NQR_line_MHz": 3.78}}}, "structure": {"cell": {"a": 11.831, "b": 4.067, "c": 26.943}, "sites": [["Pr", "4c", 0.0568, 0.25, 0.0741], ["Pr", "4c", 0.0549, 0.25, 0.8087], ["Pr", "4c", 0.0891, 0.25, 0.5404], ["Pr", "4c", 0.1171, 0.25, 0.2948], ["Pr", "4c", 0.2639, 0.25, 0.6691], ["Pr", "4c", 0.2653, 0.25, 0.9345], ["N", "4c", 0.3871, 0.25, 0.7399], ["N", "4c", 0.402, 0.25, 0.9903], ["N", "4c", 0.4389, 0.25, 0.6242], ["S", "4c", 0.2855, 0.25, 0.1034], ["S", "4c", 0.3182, 0.25, 0.359], ["S", "4c", 0.3542, 0.25, 0.4931], ["S", "4c", 0.4565, 0.25, 0.8651], ["Cl", "4c", 0.3678, 0.25, 0.2325]], "relaxed_in": "r²SCAN", "starting_structure": "a measured one from the Crystallography Open Database"}, "ground_state": {"method": "r²SCAN", "program": "our DFT code", "energy_above_hull_meV_per_atom": 54, "magnetic_order_without_4f_moments": "none"}, "notes_on_the_results": {"notes": ["In 10²¹ V/m², Vzz comes out as +12.3 (asymmetry 0.45) at Pr1, −15.3 (asymmetry 0.93) at Pr2, +11.4 (asymmetry 0.01) at Pr3, +22.1 (asymmetry 0.57) at Pr4, −14.9 (asymmetry 0.36) at Pr5 and −14.7 (asymmetry 0.57) at Pr6. That isn't given as a value, since the 4f electrons are frozen as a round shell, which leaves out their own gradient.", "By Löwdin's projections, Cl's p orbital along the axis of Vzz holds 1.78 electrons, and the two across it 1.83 each on average. These counts move charge from anions to cations, so they compare only between sites with like neighbours, and to about 0.03 electron. In our tests an imbalance of under 0.2 electron followed the gradient poorly.", "Where the asymmetry is near 1, Vzz's sign and axis say little."]}, "run_times": {"this_property": ["Our DFT code, r²SCAN single point with electric field gradients (56 atoms, 36 k-points): 37 s on 16 vCPUs (AMD EPYC).", "Our DFT code, r²SCAN single point (56 atoms, 36 k-points): 83 s on 16 vCPUs (AMD EPYC).", "Together these used 32 vCPU-minutes."]}}